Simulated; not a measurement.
{"formula": "Cs2RbPaS4", "space_group": "P2/m", "property": "band gap", "method": {"name": "HSE06, without phonons or spin–orbit coupling, but for the values that name the coupling", "program": "dft", "known_error": "In our three tests on gaps that end in an empty f level, HSE06 without spin–orbit coupling lay 0 to 1.1 eV above the measured optical gap."}, "notes": ["The change that spin–orbit coupling makes to the gap is from HSE06 made self-consistent with it.", "Coordinates of k are in the reciprocal axes of the conventional cell.", "The remaining notes are on the crystal's structure and ground state.", "Few compounds of Pa have been made, so a missing competing phase is likelier than usual."], "structure": {"cell": {"a": 7.929, "b": 4.242, "c": 8.303, "beta": 107.86}, "sites": [["Cs", "1a", 0, 0, 0], ["Cs", "1e", 0.5, 0.5, 0], ["Rb", "1f", 0, 0.5, 0.5], ["Pa", "1g", 0.5, 0, 0.5], ["S", "2m", 0.2995, 0, 0.6874], ["S", "2n", 0.31, 0.5, 0.3161]], "relaxed_in": "r²SCAN+rVV10", "starting_structure": "a calculated one from the Alexandria database"}, "values": {"band_gap_eV": 2.72, "gap_type": "indirect", "valence_top_at": "zone-boundary point k = (0.5, 0, −0.5)", "conduction_bottom_at": "zone-boundary point k = (0.5, 0.5, 0)", "least_direct_gap_eV": 2.84, "least_direct_gap_at": "zone-boundary point k = (0, 0.5, 0)", "band_gap_with_spin_orbit_eV": 2.51, "least_direct_gap_with_spin_orbit_eV": 2.61}, "ground_state": {"method": "r²SCAN+rVV10", "program": "dft", "energy_above_hull_meV_per_atom": 0, "band_gap_eV": 1.79, "band_gap_with_spin_orbit_eV": 1.53, "magnetic_order": "none"}, "run_times": {"this_property": ["HSE06 single point with band energies, 2 runs (8 atoms): 23 s (18 k-points, bands at 3 k-points) and 67 s (48 k-points, bands at 5 k-points) on 16 vCPUs.", "HSE06+SOC single point with band energies (8 atoms, 18 k-points, bands at 3 k-points): 2.0 min on 16 vCPUs (AMD EPYC).", "Together these used 57 vCPU-minutes."]}}